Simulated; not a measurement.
{"formula": "ZnSb2O4", "space_group": "P4_2/mbc", "property": "point defect", "of": {"defect": "N on O's site", "site": ["O", "8g", 0.1806, 0.6806, 0.25]}, "method": {"name": "HSE06 supercell at one k-point, with the atoms held where r²SCAN left them after a search in PBEsol, and corrected for its size", "program": "VASP 6.6.1, with our DFT code for the band gap and the permittivities, and pydefect 0.10.1 for the correction", "known_error": "Only two deep acceptors' levels were checked, which were 0.06 and 0.13 eV deeper than measured; it binds localised holes less deeply than our study in r²SCAN, by up to 2 eV in the widest gaps."}, "notes": ["VASP then ran HSE06 on six of the defect's structures and on the perfect cell, with the atoms held. Those are the states that were stable in r²SCAN or might become so, and the hybrid hasn't tested any other charge. The valence-band top is the perfect cell's highest level, moved by r²SCAN's step from its k-point to the true top, and the gap of 3.6 eV is HSE06's by our DFT code. These values leave out spin–orbit coupling, which hardly changes the ground state's gap.", "Each charge's spin was chosen at a k-point that splits degenerate levels, and in PBEsol unless another came close there, so a higher one may be the true one. Only the nearest neighbours are listed, so longer bonds may be left out.", "The remaining notes are on the crystal's structure and ground state.", "The gap in r²SCAN is typically 20 to 30% too narrow, by our tests."], "caution": "Some of these results are doubtful; see the notes after them.", "structure": {"cell": {"a": 8.559, "c": 5.949}, "sites": [["Zn", "4d", 0, 0.5, 0.25], ["Sb", "8h", 0.1633, 0.1782, 0], ["O", "8g", 0.1806, 0.6806, 0.25], ["O", "8h", 0.138, 0.4043, 0]], "relaxed_in": "r²SCAN", "starting_structure": "a measured one from the Crystallography Open Database"}, "values": {"host_band_gap_eV": 3.63, "stable_charges": null, "transition_levels": [{"charges": "+3/+2", "above_valence_band_eV": 0.27, "below_conduction_band_eV": 3.36}, {"charges": "+2/0", "above_valence_band_eV": null, "below_conduction_band_eV": null}, {"charges": "0/-1", "above_valence_band_eV": 1.14, "below_conduction_band_eV": 2.49}]}, "ground_state": {"method": "r²SCAN", "program": "our DFT code", "energy_above_hull_meV_per_atom": 0, "magnetic_order": "none"}, "notes_on_the_results": {"notes": ["Charges from +3 to −1 were calculated, in a supercell of 56 atoms whose images lie 10.4 Å apart. There, at one mean-value k-point, away from Γ, VASP relaxed 20 defect structures with PBEsol, and then, with r²SCAN, the best at each charge that the defect held. A relaxation stops, often at its first step in the second functional, once it is predicted to gain under 4 meV more in the first or 8 meV in the second, and that gain is counted. One that runs out of steps may have up to 50 meV left. The size correction (after Kumagai and Oba) uses a static permittivity of 10.3 to 11.8 by axis. Of two sites it is on the one that is lowest at a charge of −1, by 0.34 eV in PBEsol. Its other charges were started only there, and on another site its levels may differ.", "The study in r²SCAN has these doubts. The closed shell at a charge of +1 came out unstable beside a stable open one, from whose structure it wasn't started. So a lower form or spin of it may have been missed, and its energy and levels aren't settled. By this method a hole also traps itself in the perfect crystal, by 0.32 eV, so no more than the rest of its depth binds it to the defect. The hybrid ran only on its structures, so a level beside a charge of +1 isn't settled here either.", "As the Fermi level rises through the gap, the defect's charge seems to go from +3 to +2, then 0, then −1. (+3/+2) lies 0.27 eV above the valence-band top and 3.36 eV below the conduction-band bottom. (+2/0) isn't settled, and came out 0.84 eV above the valence-band top and 2.79 eV below the conduction-band bottom. It takes more than one electron at once (negative U), and there the charge +1 lies 0.75 eV higher. (0/−1) lies 1.14 eV above the valence-band top and 2.49 eV below the conduction-band bottom.", "Counting from the valence-band top, the study from r²SCAN's energies, in the same gap, has (+3/+2) at 0.33 eV; (+2/0) unsettled at 0.59 eV; (0/−1) at 1.27 eV. That study's energy at a charge of 0 isn't plain r²SCAN's, whose self-interaction tends to spread a carrier. The trapped hole's energy is taken from its orbital, as calculated in the same structure without that carrier. Not all of that study's levels are settled.", "At a charge of −1, it has 2 Sb at 2.00 Å and 1 Zn at 2.05 Å, where O had 2 Sb at 2.00 Å and 1 Zn at 2.19 Å, and lies 0.3 Å off the site. At a charge of 0, with one unpaired electron and 66% of the atoms' spin on one N, it has 2 Sb at 2.02 Å and 1 Zn at 2.07 Å, where O had 2 Sb at 2.00 Å and 1 Zn at 2.19 Å. At a charge of +2, with one unpaired electron and 90% of the atoms' spin on one N and one O, it has 1 O at 1.33 Å and 2 Sb at 2.14 to 2.19 Å, where O had 2 Sb at 2.00 Å and 1 Zn at 2.19 Å (of which 1 Zn is now 2.80 Å away), and lies 0.6 Å off the site, and one O atom has moved 1.4 Å towards the defect's site. At a charge of +3, with two unpaired electrons and 78% of the atoms' spin on one N and one O, it has 1 O at 1.27 Å, where O had 2 Sb at 2.00 Å and 1 Zn at 2.19 Å (of which 1 Zn is now 2.85 Å away and 2 Sb are now 2.30 to 2.37 Å away), and lies 0.9 Å off the site, and one O atom has moved 1.3 Å towards the defect's site.", "At a charge of +3, HSE06 leaves a force of 1.6 eV/Å, net of any in the perfect cell, on an atom, so that state might gain up to some tenths of an eV by relaxing. With self-interaction taken out, the study in r²SCAN traps a hole 1.27 eV from the valence-band top, at a charge of 0. Methods can differ by half an eV or more on such a carrier, even on one structure.", "At a charge of −1 at least one starting structure didn't settle, or rearranged the whole cell, and is left out. That near the valence-band top, and at so high a charge, (+3/+2) may not lie in the gap at all, given the error of the correction for the cell's size.", "In the study in r²SCAN, the last hole at a charge of +3 is bound hardly more deeply, if at all, than one that traps itself in the perfect crystal, which gains 0.32 eV with its self-interaction avoided. So it may belong or pass to the host, and that charge may not be stable. HSE06 often makes so wide a gap too narrow, by a few tenths of an eV or, in the widest, by over 2 eV, so levels may lie further from one edge or both than is given, and one just inside the true gap may be missed.", "The remaining notes are on the crystal's structure and ground state.", "Learned potentials relaxed some other structures of this formula and put them higher, and DFT didn't calculate them, so one may still be lower."]}, "run_times": {"this_property": ["Our DFT code, r²SCAN single point (28 atoms, 24 k-points): 15 s on 4 vCPUs (AMD EPYC).", "Our DFT code, HSE06 single point with band energies (28 atoms, 16 k-points, bands at 2 k-points): 1.8 min on 16 vCPUs (AMD EPYC).", "Our DFT code, r²SCAN single point with band energies (28 atoms, 54 k-points, bands at 4 k-points): 21 s on 4 vCPUs (AMD EPYC).", "Our DFT code, r²SCAN DFPT Γ-point phonons, permittivity and Born charges with their ground state (28 atoms, 24 k-points, further k-points of its own for the field's response): 74 s on 16 vCPUs (AMD EPYC).", "pydefect, finite-size charge corrections, 34 runs: 2 to 3 s each on 4 vCPUs (AMD EPYC), summing to 75 s.", "Its runs, timed or not, include those on the perfect crystal, and the semilocal search for the defect's structures."]}}